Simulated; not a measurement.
{"formula": "Bi2MgTe4", "space_group": "R-3m", "property": "lattice thermal conductivity", "of": {"temperature_K": 300}, "method": {"name": "the phonons' Boltzmann equation with three-phonon, four-phonon and isotope scattering, and wave-like tunnelling between branches, on forces from r²SCAN+rVV10", "program": "The DFT code, phono3py 4.13 and FourPhonon 1.3, with our own scripts for the force constants", "known_error": "In our test of r²SCAN+rVV10 near 300 K on 14 crystals of layers or chains, and none of molecules, it was typically a factor of 1.4 from the measured value, and mostly too high."}, "notes": ["The crystal is taken as perfectly ordered, and any mixing of its elements on one kind of site, as in a solid solution, would usually lower the conductivity, and greatly if their masses differ widely.", "The conductivity is a mean over directions, for the perfect lattice as it is at 0 K, whether or not that survives to this temperature.", "The force constants were fitted to the forces in 114 randomly displaced supercells, with Born charges found by perturbation theory with r²SCAN.", "Across weak bonds the value is the least sure: in three layered crystals, other random supercells moved it by 11 to 24%, and the ratio of the best direction to the worst by up to 37%.", "The strongest bonds set the cubic forces' share, which says little of a loosely held atom.", "The carriers' medians are weighted by the heat that each mode carries, and that of the free path needn't be the product of the other two. These medians follow whichever modes still carry the heat, so more scattering can raise them.", "The carriers' speed along a direction is only its part that way, and the figures that name no direction are of the mean.", "Branches are counted from the lowest at each wavevector.", "The phonons' mesh has 1,521 wavevectors, and a listed mode's share of the heat is that of all its equivalent wavevectors together. The modes nearest Γ also stand for the longer waves that the mesh misses, so their shares, and those of the lowest frequencies, depend on the mesh.", "Tunnelling between branches is in the conductivity, and is left out of the shares of the heat and of the medians.", "An element's sites are numbered in the order in which the structure lists them.", "Wavevectors q are in the reciprocal axes of the conventional cell.", "The vibrations are calculated without spin–orbit coupling, which can shift them with such heavy atoms.", "The remaining notes are on the crystal's structure and ground state.", "The ground state's two gaps alone don't show whether spin–orbit coupling has inverted the bands.", "Without spin–orbit coupling, the gap in r²SCAN+rVV10 of a compound of Pb, Bi or Po can be far wider than the real one, as it is in PbTe and Bi₂Te₃.", "With spin–orbit coupling a gap in r²SCAN+rVV10 is usually too narrow, unless the bands are inverted, so it needn't be nearer the real one than the gap without."], "structure": {"cell": {"a": 4.347, "c": 41.814}, "sites": [["Bi", "6c", 0, 0, 0.4224], ["Mg", "3a", 0, 0, 0], ["Te", "6c", 0, 0, 0.1301], ["Te", "6c", 0, 0, 0.2947]], "relaxed_in": "r²SCAN+rVV10", "starting_structure": "a calculated one, made by putting other elements into a structure from the Materials Project or the Crystallography Open Database and relaxing it with the learned potential PET-OMat"}, "values": {"conductivity_W_per_m_K": 1.4, "conductivity_by_axis_W_per_m_K": {"a": 1.9, "b": 1.9, "c": 0.62}, "isotopically_pure_conductivity_W_per_m_K": 1.5, "conductivity_in_100_nm_grains_W_per_m_K": 1.1, "conductivity_by_axis_within_one_100_nm_grain_W_per_m_K": {"a": 1.5, "b": 1.5, "c": 0.4}, "frequency_below_which_heat_is_carried_in_100_nm_grains_cm-1": {"50%": 39, "90%": 87}, "percent_of_heat_by_the_lowest_three_branches_in_100_nm_grains": 57, "lattice_thermal_diffusivity_mm2_per_s": 1.2, "isochoric_heat_capacity_MJ_per_m3_K": 1.24, "heat_carriers": {"median_free_path_nm": 17, "median_speed_km_per_s": 1.3, "median_lifetime_ps": 14, "percent_of_heat_capacity_that_carries_half_the_heat": 2.1}, "heat_carriers_along_the_best_direction": {"median_speed_km_per_s": 0.98, "median_lifetime_ps": 12, "percent_of_heat_capacity_that_carries_half_the_heat": 1.6}, "heat_carriers_along_the_worst_direction": {"median_speed_km_per_s": 0.72, "median_lifetime_ps": 47, "percent_of_heat_capacity_that_carries_half_the_heat": 0.14}, "frequency_below_which_heat_is_carried_cm-1": {"50%": 32, "90%": 76}, "percent_of_heat_by_frequency_cm-1": {"0 to 20": 23, "20 to 40": 38, "40 to 60": 25, "60 to 80": 5, "80 to 100": 3, "100 to 120": 3, "over 120": 3}, "percent_of_heat_by_branch": {"1": 25, "2": 17, "3": 23, "4": 8, "5": 7, "6": 7, "7 to 21": 13}, "modes_that_carry_the_most_heat": [{"branch": 3, "at": "q = (0, 1/13, 1/3)", "equivalent_wavevectors": 6, "frequency_cm-1": 22, "speed_km_per_s": 2.9, "lifetime_ps": 38, "percent_of_heat": 3.4}, {"branch": 3, "at": "q = (1/13, 0, 0)", "equivalent_wavevectors": 6, "frequency_cm-1": 22, "speed_km_per_s": 3.1, "lifetime_ps": 24, "percent_of_heat": 2.6}, {"branch": 3, "at": "q = (0, 0, 1/3)", "equivalent_wavevectors": 2, "frequency_cm-1": 6, "speed_km_per_s": 2.2, "lifetime_ps": 380, "percent_of_heat": 2.4}, {"branch": 3, "at": "q = (0, 1/13, 2/3)", "equivalent_wavevectors": 6, "frequency_cm-1": 23, "speed_km_per_s": 2.4, "lifetime_ps": 47, "percent_of_heat": 2.2}, {"branch": 1, "at": "q = (1/13, 0, 1/3)", "equivalent_wavevectors": 6, "frequency_cm-1": 11, "speed_km_per_s": 1.5, "lifetime_ps": 84, "percent_of_heat": 2.1}, {"branch": 1, "at": "q = (1/13, 0, 0)", "equivalent_wavevectors": 6, "frequency_cm-1": 12, "speed_km_per_s": 1.8, "lifetime_ps": 43, "percent_of_heat": 1.7}, {"branch": 3, "at": "q = (1/13, 0, 1/3)", "equivalent_wavevectors": 6, "frequency_cm-1": 23, "speed_km_per_s": 2.7, "lifetime_ps": 20, "percent_of_heat": 1.6}, {"branch": 2, "at": "q = (1/13, 0, 1/3)", "equivalent_wavevectors": 6, "frequency_cm-1": 12, "speed_km_per_s": 1.6, "lifetime_ps": 51, "percent_of_heat": 1.4}], "heat_capacity_weighted_anharmonic_linewidth_percent_of_frequency": 3.7, "cubic_forces_at_classical_thermal_displacements_percent_of_harmonic": 21, "four_phonon_percent_of_heat_carrying_phonons_scattering": 9, "tunnelling_percent_of_conductivity": 8}, "ground_state": {"method": "r²SCAN+rVV10", "program": "dft", "energy_above_hull_meV_per_atom": 9, "magnetic_order": "none"}, "notes_on_the_results": {"notes": ["The conductivity would be 10% higher without four-phonon scattering, and 3% lower in the relaxation-time approximation.", "Our own correction for the longest sound waves, which phono3py's mesh samples poorly, gives 6% of the conductivity.", "The grains' walls are taken to scatter every phonon. The conductivity in grains includes 0.11 W/(m K) of tunnelling, which was calculated again with the walls' scattering added to the modes' widths. The values by axis within one grain include tunnelling.", "Tunnelling isn't calculated again for the mean values without four-phonon scattering and with one isotope of each element, but is held at 0.12 W/(m K).", "By the fitted force constants, the lowest optical mode at Γ is 28 cm⁻¹, moving the atoms mostly perpendicular to c, with 66% of its kinetic energy on Bi and 34% on Te (28% on Te1); and the lowest mode of the waves that double the cell, at q = (0, 0, 3/2), is 13 cm⁻¹, moving the atoms mostly perpendicular to c, with 50% of its kinetic energy on Bi and 48% on Te (24% on Te1 and 24% on Te2). Under 40 cm⁻¹ the fit can be off by tens of cm⁻¹, and can hide a weak instability. A mode can be low because its atoms are heavy, so these shares needn't show which atom is held most loosely.", "A separate calculation of its harmonic spectrum, by frozen waves, found no imaginary mode at its own wavevectors."]}, "run_times": {"this_property": ["Drawing of randomly displaced supercells: 1 s on 4 vCPUs (Intel Xeon).", "r²SCAN+rVV10 single point, 110 runs: from 8 s (28 atoms, 2×2×2 k-mesh) to 26 s (35 atoms, 24 k-points) on 16 vCPUs (AMD EPYC), summing to 23 min.", "r²SCAN+rVV10 single point, 8 runs (35 atoms, 4 k-points): 21 to 25 s each on 4 vCPUs (AMD EPYC), summing to 3.1 min.", "r²SCAN DFPT permittivity and Born charges with their ground state (7 atoms, 98 k-points, 392-point k-mesh for the density and further k-points of its own for the field's response): 47 s on 16 vCPUs (AMD EPYC).", "phono3py and FourPhonon, phonon Boltzmann transport with three-phonon scattering and randomly sampled four-phonon processes, after a fit of force constants to given forces (7 atoms, 1,521 three-phonon q-points): 4.0 min on 16 vCPUs (AMD EPYC).", "Together these used 7.6 vCPU-hours."]}}